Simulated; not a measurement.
{"material": "amorphous In₁₃Ge₁₀Se₆₁Te₁₆", "family": "selector and phase-change alloys", "design": {"base": "Se", "second": "Te", "second_percent": 16, "third": "Ge", "third_percent": 10, "fourth": "In", "fourth_percent": 13}, "nominal_atomic_percent": {"Ge": 10.0, "In": 13.0, "Se": 61.0, "Te": 16.0}, "method": "One cell of this glass, which learned potentials quenched from the melt and DFT then relaxed. One cell's values scatter about the glass's. The melts were cooled under a load, which was chosen to bring six trial glasses near their measured densities. So fast a quench leaves more disorder than a real glass has, and the composition may really crystallise or unmix. VASP then calculated the cells in r²SCAN+rVV10 at one k-point, without spin. A learned potential proposes how the ions follow a strain or a field, and directions in which it slides are pinned. That can leave one cell's modulus a fifth too high. The moduli are Voigt's averages, an upper bound. Neighbours are counted within 0.4 Å of the sum of their covalent radii but not across four-membered rings, and their means are over the atoms. The mean bond length averages each kind of bond's median. The formation energy is from the elements' crystals and molecules, with no correction. The electrons' responses are plain r²SCAN's. The spectrum is of independent electrons on a finer mesh, with the empty bands raised by HSE06's shift. Tauc's line is fitted where α is 100,000 to 400,000 per cm. The index is at 1550 nm, from that spectrum alone. The index leaves out the defects' absorption, below the Tauc gap or under 0.25 eV in r²SCAN. A nearly gapless cell's index can be a fifth from the others'.", "check_against_measurements": {"summary": "Against measurements on chalcogenide films and glasses, this method's mean error, and its root-mean-square error in a change, were: density 3% low and 4% (32 cases, and 1 with no value); Young's modulus 14% low and 20% (32 cases); index 7% high and 11% (18 cases); dielectric constant κ 4% high and 24% (8 cases, and 2 with no value); Tauc gap 22% low and 29% (27 cases). Over amorphous materials of all sorts, they were 1% high and 2% for 50 bond lengths, and 1% high and 13% for 53 coordination numbers. Between like materials the Tauc gap did no better than predicting no change. There were too few cases to judge dielectric constant κ. No formation energy or thermal conductivity was compared.", "properties": {"density": {"bar": "met", "least_change_taken_as_resolved": "10%"}, "Young's modulus": {"bar": "missed, with an error in a change of 20%, against a bar of 13% and 44% for predicting no change", "least_change_taken_as_resolved": "22%"}, "refractive index": {"bar": "missed, with an error in a change of 11%, against a bar of 3.5% and 22% for predicting no change", "least_change_taken_as_resolved": "13%"}, "mean bond length": {"bar": "missed, with an error in a change of 2.7% among films, against a bar of 2% and 22% for predicting no change", "least_change_taken_as_resolved": "4%"}, "mean coordination number": {"bar": "missed, with an error in a change of 13% (15% among films), against a bar of 10% and 69% for predicting no change", "least_change_taken_as_resolved": "17%"}}, "failed": {"Tauc gap, between like materials": "an error in a change of 29%, against a bar of 9% and 24% for predicting no change"}}, "atoms_in_the_cell": {"Ge": 10, "In": 14, "Se": 62, "Te": 16}, "density_g_per_cm3": 4.878, "youngs_modulus_gpa": 19.066, "mean_coordination": 2.706, "mean_bond_length_angstrom": 2.551, "formation_energy_ev_per_atom": -0.219, "bulk_modulus_gpa": 15.93, "shear_modulus_gpa": 7.33, "failures": [], "structure_from_the_learned_potential": {"cubic_cell_side_angstrom": 14.668, "positions_angstrom": {"Ge": [[14.613, 2.886, 0.64], [6.922, 14.237, 11.152], [9.487, 8.333, 6.203], [7.488, 7.917, 12.097], [1.368, 2.057, 12.067], [4.33, 2.035, 0.012], [12.265, 10.945, 12.88], [9.576, 7.44, 0.201], [14.509, 6.291, 9.536], [14.072, 13.758, 12.158]], "In": [[10.039, 2.357, 5.436], [10.571, 13.108, 10.725], [13.754, 14.296, 5.524], [8.152, 1.825, 13.432], [10.602, 3.372, 0.819], [10.666, 5.668, 8.155], [4.647, 9.179, 13.632], [4.834, 7.164, 10.494], [4.582, 12.664, 1.376], [7.649, 14.474, 2.53], [2.571, 7.155, 6.138], [6.593, 3.413, 2.715], [9.287, 6.502, 3.271], [13.245, 3.277, 7.29]], "Se": [[13.965, 2.791, 12.993], [10.867, 10.557, 11.069], [7.118, 13.399, 8.908], [3.185, 11.431, 14.146], [12.778, 2.787, 2.09], [3.073, 1.94, 2.052], [14.53, 11.403, 12.344], [7.03, 10.079, 12.957], [7.031, 12.072, 1.866], [11.457, 4.576, 5.873], [13.397, 8.307, 10.181], [6.055, 12.479, 5.576], [5.251, 14.577, 14.284], [12.798, 4.56, 9.595], [14.135, 10.265, 6.513], [12.46, 9.069, 14.289], [10.469, 8.731, 4.107], [3.873, 5.303, 9.068], [9.61, 7.06, 12.54], [8.244, 10.203, 6.91], [1.308, 7.379, 12.947], [1.362, 4.725, 1.195], [1.358, 1.282, 5.31], [3.767, 12.221, 8.73], [11.423, 12.691, 14.318], [8.778, 4.792, 9.626], [5.915, 1.242, 3.845], [6.192, 3.524, 0.134], [5.171, 5.513, 3.385], [0.889, 3.437, 6.132], [12.075, 0.964, 6.994], [1.155, 2.757, 9.757], [4.997, 12.948, 11.895], [2.86, 13.064, 3.253], [1.676, 14.392, 12.086], [12.818, 14.366, 10.295], [7.237, 7.954, 9.743], [1.176, 0.889, 1.151], [11.192, 6.084, 1.276], [1.597, 7.491, 3.706], [1.461, 5.717, 11.27], [5.7, 6.528, 12.871], [10.056, 3.489, 13.011], [9.404, 13.686, 8.459], [0.31, 6.382, 7.206], [7.444, 10.854, 4.718], [10.43, 9.624, 0.676], [7.582, 7.191, 1.388], [11.01, 8.186, 7.973], [2.53, 0.124, 7.189], [3.941, 7.946, 1.132], [8.279, 6.337, 5.759], [12.999, 13.792, 3.124], [0.475, 12.404, 6.702], [9.325, 0.826, 0.883], [8.751, 13.714, 12.51], [6.416, 1.814, 11.456], [4.535, 9.593, 2.649], [3.538, 9.383, 11.119], [13.007, 14.452, 14.179], [3.288, 3.185, 12.851], [9.159, 3.762, 3.138]], "Te": [[0.085, 10.113, 9.062], [1.001, 10.634, 0.701], [4.135, 4.641, 5.49], [5.527, 10.963, 10.234], [4.898, 8.504, 6.924], [9.284, 2.352, 9.049], [13.612, 10.434, 3.16], [11.139, 12.335, 4.122], [3.327, 1.989, 8.649], [2.116, 10.571, 3.294], [14.494, 6.475, 0.177], [13.703, 7.782, 3.926], [3.867, 11.288, 6.365], [5.907, 5.661, 7.453], [7.617, 2.169, 6.842], [9.256, 14.25, 4.865]]}}, "structure_relaxed_by_dft": {"cubic_cell_side_angstrom": 14.669, "positions_angstrom": {"Ge": [[0.016, 3.096, 0.754], [6.807, 14.242, 10.915], [9.472, 8.411, 6.237], [7.207, 7.83, 12.146], [1.397, 2.17, 12.254], [4.442, 2.131, 0.054], [12.249, 11.003, 12.707], [9.364, 7.418, 0.197], [14.436, 6.254, 9.66], [14.203, 13.806, 12.277]], "In": [[10.212, 2.185, 5.401], [10.629, 13.346, 10.924], [13.804, 14.248, 5.584], [8.116, 1.747, 13.323], [10.64, 3.276, 0.738], [10.623, 5.621, 7.916], [4.411, 9.248, 13.618], [4.481, 7.148, 10.455], [4.746, 12.784, 1.262], [7.908, 14.383, 2.552], [2.73, 6.844, 6.519], [6.758, 3.337, 2.686], [9.378, 6.458, 3.276], [13.338, 3.193, 7.466]], "Se": [[14.023, 2.986, 13.126], [10.833, 10.72, 10.906], [7.321, 13.298, 8.766], [3.193, 11.622, 14.065], [12.816, 3.09, 2.158], [3.22, 2.117, 2.131], [14.558, 11.401, 12.243], [6.876, 10.044, 12.953], [7.179, 12.041, 1.667], [11.693, 4.435, 5.812], [13.28, 8.234, 10.346], [5.917, 12.325, 5.205], [5.286, 0.038, 14.168], [12.722, 4.539, 9.684], [13.166, 10.359, 6.813], [12.211, 9.15, 14.195], [10.471, 8.751, 4.14], [3.826, 5.204, 8.906], [9.202, 6.718, 12.618], [8.208, 10.296, 6.843], [1.237, 7.583, 12.994], [1.412, 4.97, 1.313], [1.484, 1.107, 5.574], [4.015, 12.21, 8.477], [11.36, 12.892, 13.935], [8.827, 4.845, 9.577], [6.094, 1.143, 3.796], [6.373, 3.554, 0.086], [5.321, 5.44, 3.393], [1.007, 3.29, 6.296], [12.172, 0.867, 7.136], [1.215, 2.807, 9.936], [4.855, 12.925, 11.489], [2.961, 13.367, 3.089], [1.783, 14.509, 12.357], [12.935, 14.557, 10.477], [6.973, 7.877, 9.786], [1.238, 1.133, 1.375], [11.122, 6.156, 1.156], [1.594, 7.944, 4.294], [1.535, 5.907, 11.32], [5.266, 6.6, 12.911], [10.161, 3.297, 12.886], [9.595, 13.815, 8.534], [0.291, 6.304, 7.348], [7.507, 10.786, 4.562], [10.063, 9.709, 0.331], [7.492, 7.233, 1.6], [11.016, 8.201, 7.988], [2.028, 14.602, 7.688], [3.86, 8.126, 1.275], [8.415, 6.298, 5.854], [13.373, 13.801, 3.104], [0.225, 11.949, 6.443], [9.443, 0.784, 0.771], [8.482, 13.706, 12.46], [6.401, 1.839, 11.195], [4.378, 9.842, 2.704], [3.406, 9.523, 10.954], [13.263, 14.154, 14.425], [3.328, 3.322, 12.982], [9.315, 3.729, 3.146]], "Te": [[14.46, 10.039, 9.039], [0.995, 10.741, 0.612], [4.281, 4.493, 5.462], [5.582, 10.828, 10.127], [5.104, 8.333, 6.817], [9.445, 2.39, 9.082], [13.317, 9.614, 2.408], [11.529, 12.143, 3.669], [3.28, 1.648, 8.99], [2.008, 11.014, 3.184], [14.482, 6.569, 0.172], [13.768, 8.209, 4.676], [3.884, 11.036, 6.221], [6.051, 5.524, 7.506], [7.812, 2.114, 6.846], [9.646, 14.032, 4.771]]}}, "run_times": ["melt and quench on a learned NEP in LAMMPS, and an anneal on PET-MAD-S 1.6, 6 runs (98 to 102 atoms): 693 to 818 s each on 4 vCPUs (AMD EPYC, Intel Xeon).", "r²SCAN+rVV10 relaxation in VASP, 6 runs (98 to 102 atoms): 908 to 6,726 s each on 16 vCPUs (AMD EPYC, Intel Xeon).", "r²SCAN response to a field in VASP, with no result, 2 runs: 68 to 125 s each on 16 vCPUs (AMD EPYC, Intel Xeon).", "r²SCAN+rVV10 elastic constants in VASP, 6 runs (98 to 102 atoms): 773 to 1,883 s each on 16 vCPUs (AMD EPYC, Intel Xeon).", "HSE06 levels in VASP, 4 runs (98 to 102 atoms): 166 to 1,188 s each on 16 vCPUs (AMD EPYC, Intel Xeon).", "r²SCAN optical spectrum in VASP, 4 runs (98 to 102 atoms): 405 to 755 s each on 16 vCPUs (AMD EPYC, Intel Xeon).", "r²SCAN response to a field in VASP, 2 runs (98 to 102 atoms): 1,176 to 1,384 s each on 16 vCPUs (Intel Xeon).", "r²SCAN+rVV10 force constants in VASP, 2 runs (98 to 102 atoms): 581 to 705 s each on 16 vCPUs (AMD EPYC, Intel Xeon)."]}